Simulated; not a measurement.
{"formula": "Rb3NaPbO4", "space_group": "P2_1/c", "property": "effective masses", "method": {"name": "r²SCAN without spin–orbit coupling or phonons, as the bare bands' conductivity masses, averaged over each edge's carriers at 300 K", "program": "The DFT code and BoltzTraP2 26.3.1", "known_error": "We have no test on bands as narrow as its holes', whose masses depend strongly on the functional, and whose real carriers often hop as small polarons, while in our tests the electrons' masses of 12 semiconductors were 8% off HSE06's."}, "notes": ["A carrier's mass is the harmonic mean over directions.", "The distance to the next band is the least at one k-point, among the states within 0.1 eV of the edge.", "A density-of-states mass gives the effective density of states at 300 K, and can lie under the conductivity mass where a band isn't parabolic.", "The remaining notes are on the crystal's structure and ground state.", "The gap in r²SCAN is typically 20 to 30% too narrow, by our tests."], "structure": {"cell": {"a": 11.003, "b": 6.65, "c": 11.125, "beta": 111.82}, "sites": [["Rb", "4e", 0.0305, 0.1798, 0.1696], ["Rb", "4e", 0.3172, 0.6201, 0.892], ["Rb", "4e", 0.4578, 0.1097, 0.8137], ["Na", "4e", 0.1244, 0.6194, 0.1094], ["Pb", "4e", 0.2406, 0.1445, 0.9903], ["O", "4e", 0.1043, 0.1222, 0.4529], ["O", "4e", 0.2052, 0.0078, 0.8119], ["O", "4e", 0.2254, 0.5754, 0.6169], ["O", "4e", 0.4293, 0.2385, 0.5562]], "relaxed_in": "r²SCAN", "starting_structure": "a calculated one from the Materials Project"}, "values": {"electron_mass_mₑ": 0.5, "electron_masses_by_direction_mₑ": {"along b": 0.48, "at 13° from [10−1]": 0.5, "at 12° from [101]": 0.51}, "electron_density_of_states_mass_mₑ": 0.48, "effective_density_of_conduction_states_at_300_K_per_cm3": 8.4e+18, "conduction_bottom_at": "Γ", "distance_to_the_next_conduction_band_eV": 0.88, "hole_mass_mₑ": 19, "hole_masses_by_direction_mₑ": {"along b": 15, "along a": 18, "normal to the ab plane": 31}, "hole_density_of_states_mass_mₑ": 15, "effective_density_of_valence_states_at_300_K_per_cm3": 1.5e+21, "valence_top_at": "Γ", "distance_to_the_next_valence_band_eV": 0.0}, "ground_state": {"method": "r²SCAN", "program": "dft", "energy_above_hull_meV_per_atom": 0, "magnetic_order": "none"}, "run_times": {"this_property": ["r²SCAN single point with band energies, 5 runs (36 atoms, 12 k-points): from 17 s (bands at 28 k-points) to 97 s (bands at 320 k-points) on 16 vCPUs (AMD EPYC), summing to 4.4 min.", "r²SCAN single point with band energies (36 atoms, 12 k-points, bands at 1 k-point): 20 s on 4 vCPUs (AMD EPYC).", "BoltzTraP2, band interpolation and Boltzmann transport (36 atoms, 27 bands, 228 irreducible k-points): 7 s on 4 vCPUs (AMD EPYC).", "Together these used 72 vCPU-minutes."]}}